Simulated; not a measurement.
{"formula": "SrMgGe3", "space_group": "Cmcm", "property": "orbital make-up of the electronic states", "method": {"name": "r²SCAN, with Löwdin's projections of the states", "program": "our DFT code", "known_error": "In our tests on 61 crystals, our DFT code and VASP agreed within 0.05 eV on a centre and 1 point on a share nine times in ten, but another choice of orbitals often changes a share by 10 to 60% of itself, and typically moves a centre by 0.1 eV, or by 0.3 for an early metal's d and 0.7 for a metal's p."}, "notes": ["Our DFT code projects the states on free atoms' orbitals, made orthogonal by Löwdin's method, and our own script averages over energy, so counts and shares are approximate.", "A shell's centre is the mean energy of the middle 80% of its filled states, over all its element's atoms, and its marks are the means around their 10% and 90% points. Its count includes its share of the bonds, so a formally empty shell has one too.", "Energies are from the Fermi level, and states are counted down to −17 eV. A shell may have gaps between its marks, so its centre is a mean and needn't be a level. Weight in a distant band can pull a mark far out, and the centre too.", "Densities of states are of both spins, and are converged to about 5%, except beside narrow peaks and in dips. Those at the Fermi level are averaged over about 0.1 eV, so beside a steep edge they take in its tail.", "The rest of the states lies in shells that aren't named, such as most elements' outer s, or in no orbital, as between the atoms. Most metals' empty p shells aren't projected on, so their neighbours' counts and shares take in part of that weight.", "The empty d shell of Sr is projected on for the shares, and not for the counts.", "The d shell of Sr is wide enough to take in part of the neighbours' states, so its weight at the Fermi level can be too high."], "structure": {"cell": {"a": 4.333, "b": 27.116, "c": 3.993}, "sites": [["Sr", "4c", 0, 0.0809, 0.25], ["Mg", "4c", 0, 0.7948, 0.25], ["Ge", "4c", 0, 0.3633, 0.25], ["Ge", "4c", 0, 0.4736, 0.25], ["Ge", "4c", 0, 0.6947, 0.25]], "relaxed_in": "r²SCAN", "starting_structure": "a calculated one from the Alexandria database"}, "values": {"filled_shells": {"Ge 4s": {"electrons_per_atom": 1.6, "centre_eV": -8.54, "lower_mark_eV": -11.1, "upper_mark_eV": -3.2}, "Ge 4p": {"electrons_per_atom": 3.3, "centre_eV": -2.96, "lower_mark_eV": -7.3, "upper_mark_eV": -0.8}}, "states_at_the_fermi_level_per_eV_per_atom": 0.29, "mean_states_per_eV_per_atom_in_ranges_from_the_fermi_level": {"−1.5 to 0 eV": 0.36, "−0.3 to 0 eV": 0.28, "0 to 0.3 eV": 0.28, "0 to 1.5 eV": 0.34}, "shares_at_the_fermi_level_percent": {"Ge 4p": 65, "Sr 4d": 19, "Ge 4s": 9, "the rest": 7}, "states_at_the_fermi_level_per_eV_per_atom_of_its_element": {"Sr 4d": 0.27, "Ge 4s": 0.043, "Ge 4p": 0.31}}, "ground_state": {"method": "r²SCAN", "program": "our DFT code", "energy_above_hull_meV_per_atom": 95, "magnetic_order": "none"}, "notes_on_the_results": {"notes": ["Within 1.5 eV of the Fermi level the density of states, per eV and atom and averaged over about 0.1 eV, is highest (0.49) at the upper end of that range. Within 1.5 eV of the Fermi level it is lowest (0.28) at −0.20 eV."]}, "run_times": {"this_property": ["Our DFT code, r²SCAN single point with density of states, 2 runs (10 atoms, 576 k-points, 3,825-point k-mesh for the density of states): 49 to 61 s each on 16 vCPUs (AMD EPYC).", "Of these, the runs added for the analysis of the shells (methods run: r²SCAN) used 13 vCPU-minutes.", "Of these, the runs added for the analysis of the Fermi level (methods run: r²SCAN) used 16 vCPU-minutes.", "A calculation may also rest on runs that weren't added for it."]}}